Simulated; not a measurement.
{"formula": "Sr6MgSi2", "space_group": "Immm", "property": "relaxed structure and formation energy", "method": {"name": "r²SCAN", "program": "dft", "known_error": "On alloys and other crystals with few anions or none in our tests, it missed measured formation enthalpies by 0.05 eV per atom and volumes by 1.5% on average. Its competing phases and elements may have used any of our builds. Put on one zero, their energies agreed within 0.13 meV per atom in nine of ten, but about one magnetic run in fifty ended in another state."}, "notes": ["A learned potential took the relaxation's first steps, and DFT finished it. No distortion of lower symmetry was looked for, except any that an order of spins or orbitals brings, so the crystal may be unstable against one.", "The hull is built from a list of measured and predicted phases of these elements, in the same method. Most of those were relaxed by a learned potential and then loosely by DFT, which in a few left the potential's cell as it was.", "The states at the Fermi level are averaged over about 0.1 eV.", "A label such as Sr1 counts that element's sites, in the structure's order.", "The formation energy is relative to fcc Sr (ferromagnetic in r²SCAN, unlike the real metal; the moments lower that metal by about 8 meV per Sr atom), hcp Mg and diamond Si.", "Our list of phases has no other structure of this formula, so none was compared."], "caution": "Some of these results are doubtful; see the notes after them.", "structure": {"cell": {"a": 10.73, "b": 10.97, "c": 11.589}, "sites": [["Sr", "8l", 0, 0.3136, 0.3229], ["Sr", "8m", 0.2069, 0, 0.236], ["Sr", "8n", 0.1808, 0.2868, 0], ["Mg", "2a", 0, 0, 0], ["Mg", "2c", 0.5, 0.5, 0], ["Si", "4e", 0.3699, 0, 0], ["Si", "4j", 0.5, 0, 0.3932]], "relaxed_in": "r²SCAN", "before_relaxation": {"source": "a calculated one from the Alexandria database", "space_group": "Immm", "cell": {"a": 10.766, "b": 10.946, "c": 11.571}, "sites": [["Sr", "8l", 0, 0.3108, 0.3207], ["Sr", "8m", 0.2098, 0, 0.2357], ["Sr", "8n", 0.1836, 0.2873, 0], ["Mg", "2a", 0, 0, 0], ["Mg", "2c", 0.5, 0.5, 0], ["Si", "4e", 0.3761, 0, 0], ["Si", "4j", 0.5, 0, 0.394]]}}, "values": {"formation_energy_eV_per_atom": -0.258, "energy_above_hull_meV_per_atom": 69, "cohesive_energy_eV_per_atom": 2.68, "band_gap_eV": 0.0, "states_at_fermi_level_per_eV_per_atom": 0.37, "unenhanced_sommerfeld_coefficient_mJ_per_K2_per_mol_of_atoms": 0.86, "density_g_per_cm3": 2.95, "volume_Å3_per_atom": 37.89, "magnetic_order": "ferrimagnetic", "kind_of_order_is_decided_in_this_method": true, "net_moment_μB_per_formula_unit": 0.31, "dimensions_of_bonding": 3, "is_polar": false, "nearest_neighbours_Å": {"Si–Si": 2.47, "Sr–Si": 3.22, "Sr–Mg": 3.52}, "neighbours": {"Sr1": "3 Si (2 at 3.22 and 1 at 3.23 Å), 10 Sr at 3.81 to 4.23 Å and 1 Mg at 4.01 Å", "Sr2": "2 Si at 3.25 and 3.63 Å, 2 Mg at 3.52 and 3.78 Å and 8 Sr at 3.81 to 4.22 Å", "Sr3": "3 Si (2 at 3.28 and 1 at 3.74 Å, the nearest two 44° apart), 2 Mg at 3.70 and 4.15 Å and 9 Sr at 3.88 to 4.23 Å", "Mg1": "8 Sr (4 at 3.52 and 4 at 3.70 Å)", "Mg2": "12 Sr (4 at 3.78, 4 at 4.01 and 4 at 4.15 Å) [icosahedron]", "Si1": "1 Si at 2.79 Å and 8 Sr (4 at 3.22, 2 at 3.25 and 2 at 3.74 Å)", "Si2": "1 Si at 2.47 Å and 8 Sr (2 at 3.23, 4 at 3.28 and 2 at 3.63 Å)"}, "shortest_distances_of_other_pairs_Å": {"Mg–Si": 3.97}, "lowest_mixture_of_other_formulas": [{"formula": "Sr2Si", "space_group": "Pnma", "share_of_atoms": 0.667, "formation_energy_eV_per_atom": -0.463, "structure_is_from": "the Materials Project"}, {"formula": "SrMg2", "space_group": "P6_3/mmc", "share_of_atoms": 0.167, "formation_energy_eV_per_atom": -0.111, "structure_is_from": "the Materials Project"}, {"formula": "Sr", "share_of_atoms": 0.167}], "energy_above_that_mixture_meV_per_atom": 69}, "notes_on_the_results": {"notes": ["DFT often gives a metal weak moments that the real one lacks, so this one's may not be real.", "In its magnetic order, a distortion shifts atoms by up to 0.03 Å, which is averaged out in the structure that is given."]}, "run_times": {"relaxation_and_ground_state": ["The learned potential PET-MAD, first guess at the structure, which DFT may not use (18 atoms): 14 s on 4 vCPUs (AMD EPYC).", "r²SCAN single point, 2 runs (18 atoms): 21 s (72 k-points, light settings) and 52 s (16 k-points, spin-polarised) on 4 vCPUs (AMD EPYC).", "r²SCAN single point, 5 runs (spin-polarised, light settings): from 21 s (18 atoms, 72 k-points) to 2.0 min (72 atoms, 16 k-points) on 16 vCPUs (AMD EPYC), summing to 4.4 min.", "r²SCAN relaxation, 7 runs (spin-polarised): from 94 s (18 atoms, 72 k-points, 6 steps) to 27 min (72 atoms, 48 k-points, 5 steps) on 16 vCPUs (AMD EPYC), summing to 42 min.", "r²SCAN single point with band energies (72 atoms, 48 k-points, bands at 48 k-points, spin-polarised): 22 min on 16 vCPUs (AMD EPYC).", "Together these used 18 vCPU-hours."]}}